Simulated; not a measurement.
{"formula": "PbO", "space_group": "P4/nmm", "property": "the electronic and static permittivities, Born charges and optical vibrations at Γ", "method": {"name": "the dielectric response, starting from the crystal as relaxed in PBE", "program": "our DFT code", "run_in": "PBE", "as_run": ["Our DFT code calculated the response to a field and the vibrations at Γ by perturbation theory in PBE, for the relaxed crystal."], "by_quantity": ["birefringence: PBE, of the electrons alone, at long wavelengths; in size", "refractive index: PBE, of the electrons alone, at long wavelengths"], "in_general": "Perturbation theory gives the electronic permittivity and, except in most magnets, the Born charges. Where it can't take the ground state's functional, another stands in. Harmonic vibrations give the ions' part. Against measurements, r²SCAN's electronic permittivity was typically 5% off (HSE06's 2%), at worst 31% high or 66% low, and the top frequency 3%. Across 120 crystals, r²SCAN's static permittivity was typically 4% off below 20, and 21% above. Our DFT code gives the electrons' response and force constants. A repeat uses VASP. Our own scripts take slopes where runs give only forces or Berry phases, impose symmetry and sum rules, find the modes, and apply Gonze and Lee's formulas."}, "notes": ["Our DFT code calculated the response to a field and the vibrations at Γ by perturbation theory in PBE, for the relaxed crystal."], "values": {"electronic_permittivity": 5.56, "static_permittivity": 14.5, "refractive_index": 2.357, "birefringence": 0.105, "lowest_optical_vibration_at_Γ_in_cm⁻¹": 76, "highest_vibration_at_Γ_without_the_longitudinal_shift_in_cm⁻¹": 397, "highest_vibration_at_Γ_with_the_longitudinal_shift_in_cm⁻¹": 450}, "structure": {"origin_choice": 2, "cell": {"a": 4.056, "c": 5.616}, "sites": [["Pb", "2c", 0.25, 0.25, 0.2119], ["O", "2a", 0.75, 0.25, 0]], "relaxed_in": "PBE", "starting_structure": "a measured one from the Crystallography Open Database"}, "notes_on_the_results": {"notes": ["Electronic permittivity ε∞, with the ions held: 5.72 in the plane of a and b and 5.23 along c, with a mean of 5.56. Well below the gap and above the vibrations, the mean gives a refractive index of 2.357, and the birefringence is 0.105, with the lower index for a field along c.", "Born charges in e, as means over directions: Pb +2.66 (principal values +1.82, +3.08 and +3.08), O −2.66 (principal values −3.08, −3.08 and −1.82).", "Static permittivity, with the ions free and the cell held: 18.4 in the plane of a and b and 6.74 along c, with a mean of 14.5. Of the 8.98 that the ions add to the mean, 8.47 comes from the vibration at 231 cm⁻¹ (kinetic energy 93% O). The polar vibrations' mean frequency, weighted by what each adds and taken over inverse squares, is 236 cm⁻¹.", "Optical vibrations at Γ, without the longitudinal shift, in cm⁻¹: 76 (×2), 139, 231* (×2), 323, 381 (×2), 397*. Those marked * are infrared-active. The lowest one's kinetic energy is 100% Pb, and the highest one's 93% O. With the field that a long polar wave brings, the highest frequency in any direction is 450 cm⁻¹."]}, "run_times": {"this_calculation": ["Our DFT code, PBE DFPT Γ-point phonons, permittivity and Born charges with their ground state (4 atoms, 150 k-points, 600-point k-mesh for the field's response in a reduced basis, 1,152-point k-mesh for the sum of the electric susceptibility): 20 s on 4 vCPUs (AMD EPYC)."]}}